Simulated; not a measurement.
{"formula": "Cu2CdSnSe2S2", "space_group": "C2", "property": "point defect", "of": {"defect": "N on Se's site"}, "method": {"name": "DD-RSH-CAM supercell at one k-point, with the atoms held where r²SCAN left them after a search in PBEsol, and corrected for its size", "program": "VASP 6.6.1, with our DFT code for the band gap and the permittivities, and pydefect 0.10.1 for the correction", "known_error": "Four deep acceptors' levels were 0.4 to 1.2 eV deeper than measured."}, "notes": ["Charges from +1 to −1 were calculated, in a supercell of 48 atoms whose images lie 10.6 Å apart. There, at one mean-value k-point, away from Γ, VASP relaxed eight defect structures with PBEsol, and then, with r²SCAN, the best at each charge that the defect held. A relaxation stops, often at its first step in the second functional, once it is predicted to gain under 4 meV more in the first or 8 meV in the second, and that gain is counted. One that runs out of steps may have up to 50 meV left. The size correction (after Kumagai and Oba) uses a static permittivity of 12.2 to 12.8 by axis, from our DFT code's perturbation theory with r²SCAN. That functional gives this crystal a direct gap of only 0.12 eV, so the permittivity is a rough one, from a coarse k-mesh that avoids the points of high symmetry.", "VASP then ran DD-RSH-CAM on two of the defect's structures and on the perfect cell, with the atoms held. Those are the states that were stable in r²SCAN or might become so, and the hybrid hasn't tested any other charge. The valence-band top is the perfect cell's highest level, moved by r²SCAN's step from its k-point to the true top, and the gap of 1.2 eV is DD-RSH-CAM's by our DFT code. These values leave out spin–orbit coupling, which hardly changes the ground state's gap. DD-RSH-CAM's share of exact exchange falls from 100% at short range to 8% at long range, which is the inverse of the crystal's electronic permittivity, and is half way between at 0.4 Å. In our tests DD-RSH-CAM gives Cu₂O its measured gap, but makes those of CuCl, CuBr and CuI 0.5 to 0.8 eV too wide.", "Only the nearest neighbours are listed, so longer bonds may be left out.", "The remaining notes are on the crystal's structure and ground state.", "r²SCAN puts Cu's and Ag's filled d levels too high, so such a compound's gap is typically 0.6 to 1.1 eV too narrow, and can close."], "caution": "Some of these results are doubtful; see the notes after them.", "structure": {"cell": {"a": 12.514, "b": 5.706, "c": 5.722, "beta": 116.73}, "sites": [["Cu", "4c", 0.2497, 0, 0.7203], ["Cd", "2a", 0, 0.992, 0], ["Sn", "2b", 0, 0.5105, 0.5], ["Se", "4c", 0.143, 0.2598, 0.8858], ["S", "4c", 0.1374, 0.7453, 0.3945]], "relaxed_in": "r²SCAN", "starting_structure": "a calculated one from the Open Quantum Materials Database"}, "values": {"host_band_gap_eV": 1.2, "stable_charges": [0, -1], "transition_levels": [{"charges": "0/-1", "above_valence_band_eV": 1.02, "below_conduction_band_eV": 0.18}]}, "ground_state": {"method": "r²SCAN", "program": "our DFT code", "energy_above_hull_meV_per_atom": 16, "magnetic_order": "none"}, "notes_on_the_results": {"notes": ["Those differ slightly, which adds to the error of any difference between the runs, and can by itself fail a check.", "As the Fermi level rises through the gap, the defect's charge goes from 0 to −1. (0/−1) lies 1.02 eV above the valence-band top and 0.18 eV below the conduction-band bottom. No positive state was found to be stable in the gap.", "Counting from the valence-band top, the study from r²SCAN's energies, in HSE06's gap of 0.9 eV, has (0/−1) at 0.06 eV. That puts (0/−1) 0.80 eV below HSE06's conduction-band bottom.", "At a charge of −1, it has 2 Cu at 1.97 Å, 1 Sn at 2.05 Å and 1 Cd at 2.23 Å, where Se had 2 Cu at 2.45 Å, 1 Sn at 2.56 Å and 1 Cd at 2.65 Å. At a charge of 0, with one unpaired electron and 89% of the atoms' spin on one Cu, it has 2 Cu at 1.96 Å, 1 Sn at 2.06 Å and 1 Cd at 2.24 Å, where Se had 2 Cu at 2.45 Å, 1 Sn at 2.56 Å and 1 Cd at 2.65 Å.", "At a charge of 0, DD-RSH-CAM leaves a force of 1.2 eV/Å, net of any in the perfect cell, on an atom, so that state might gain up to some tenths of an eV by relaxing."]}, "run_times": {"this_property": ["Our DFT code, r²SCAN DFPT permittivity and Born charges with their ground state (8 atoms, 200 k-points, 10×10×10 k-mesh for the density and further k-points of its own for the field's response): 2.1 min on 16 vCPUs (AMD EPYC).", "Our DFT code, RPA@r²SCAN dielectric matrix at one q-point with its ground state (8 atoms, 4 k-points, 761 empty bands, 150 eV screening cutoff): 20 s on 16 vCPUs (AMD EPYC).", "Our DFT code, DD-RSH-CAM single point (8 atoms, 75 k-points): 1.9 min on 16 vCPUs (AMD EPYC).", "Our DFT code, DD-RSH-CAM's screened stand-in single point with band energies (8 atoms, 75 k-points, bands at 1 k-point): 2.1 min on 16 vCPUs (AMD EPYC).", "Our DFT code, r²SCAN single point (8 atoms, 48 k-points): 10 s on 4 vCPUs (AMD EPYC).", "Our DFT code, HSE06 single point with band energies, 2 runs (8 atoms, 75 k-points): 2.0 min (bands at 1 k-point) and 2.0 min (bands at 5 k-points) on 16 vCPUs (AMD EPYC).", "Our DFT code, HSE06 single point (8 atoms, 75 k-points): 82 s on 16 vCPUs (AMD EPYC).", "Our DFT code, r²SCAN single point with band energies (8 atoms, 5×5×5 k-mesh, bands at 4 k-points): 16 s on 4 vCPUs (AMD EPYC).", "Our DFT code, r²SCAN DFPT permittivity and Born charges with their ground state (8 atoms, 48 k-points): 2.9 min on 16 vCPUs (AMD EPYC).", "Our DFT code, r²SCAN DFPT Γ-point phonons with their ground state (8 atoms, 48 k-points): 16 min on 16 vCPUs (AMD EPYC).", "pydefect, finite-size charge corrections, 8 runs: 2 to 3 s each on 4 vCPUs (AMD EPYC), summing to 18 s.", "Its runs, timed or not, include those on the perfect crystal, and the semilocal search for the defect's structures."]}}